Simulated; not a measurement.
{"formula": "BeH2", "space_group": "Ibam", "property": "relaxed structure and ground state", "method": {"name": "RPBE", "program": "dft", "in_general": "The crystal is relaxed with density functional theory in a plane-wave PAW code, using RPBE, a GGA functional, with spin. DFT starts from a learned potential's guess (PET-MAD or PET-OMat) where that lies near the starting structure, and from the starting structure too where the guess goes far. A few collinear magnetic orders are tried wherever a moment survives, and the relaxation keeps the starting symmetry unless such an order lowers it. All this is at 0 K, for perfectly ordered crystals, without zero-point energy, spin–orbit coupling, a Hubbard U or long-range dispersion forces."}, "values": {"volume_Å3_per_atom": 8.62, "density_g_per_cm3": 0.71, "formation_energy_eV_per_atom": -0.01, "band_gap_eV": 5.87, "least_direct_gap_eV": 5.87, "magnetic_order": "none"}, "structure": {"cell": {"a": 4.337, "b": 9.205, "c": 7.775}, "sites": [["Be", "4a", 0, 0, 0.25], ["Be", "8j", 0.1211, 0.1671, 0], ["H", "8j", 0.2052, 0.8012, 0], ["H", "16k", 0.2116, 0.087, 0.151]], "relaxed_in": "RPBE", "starting_structure": "a measured one from the Crystallography Open Database", "before_relaxation": {"space_group": "Ibam", "cell": {"a": 4.16, "b": 9.082, "c": 7.707}, "sites": [["Be", "4a", 0, 0, 0.25], ["Be", "8j", 0.1253, 0.1699, 0], ["H", "8j", 0.2177, 0.8055, 0], ["H", "16k", 0.1949, 0.0895, 0.1515]]}}, "measured": ["Measured at an unlisted temperature: a = 4.160 Å, b = 9.082 Å and c = 7.707 Å (Smith et al., Solid State Communications 67, 491, 1988; COD 1540992). The relaxed volume is 6.6% larger. In the measured cell, the relaxed fractional coordinates put every atom within 0.08 Å of its measured place."], "notes_on_the_results": {"notes": ["Relaxed BeH₂: space group Ibam, 18 atoms in the primitive cell, 8.62 Å³ per atom, 0.71 g/cm³", "Neighbours: Be1 has 4 H at 1.44 Å [BeH₄ tetrahedron, angles 101 to 115°]. Be2 has 4 H (2 at 1.44 and 2 at 1.45 Å) [BeH₄ tetrahedron]. H1 has 2 Be at 1.45 Å (133° apart). H2 has 2 Be at 1.44 Å (123° apart). The shortest Be–Be distance is 2.53 Å.", "Formation energy: −0.010 eV per atom, from hcp Be (space group P6_3/mmc) and H₂ molecules.", "Magnetism: no moments survive from a start with parallel spins.", "Band gap (RPBE): 5.87 eV, direct, at the zone-boundary point k = (0, 1, 0). Here k is in the reciprocal axes of the conventional cell."]}, "run_times": {"this_calculation": ["RPBE single point, 2 runs (18 atoms): 8 s (81 k-points, spin-polarised) and 9 s (288 k-points) on 4 vCPUs (Intel Xeon).", "RPBE relaxation, 2 runs (18 atoms): 6 s (72 k-points, 2 steps) and 12 s (81 k-points, 8 steps) on 4 vCPUs (Intel Xeon).", "RPBE single point with band energies, 2 runs (18 atoms, 72 k-points): 3 s (bands at 4 k-points) and 4 s (bands at 76 k-points) on 4 vCPUs (AMD EPYC).", "Together these used 2.8 vCPU-minutes."]}}